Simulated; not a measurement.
{"formula": "Rh4IrIn5", "space_group": "P4/mmm", "property": "Bader charges", "method": {"name": "r²SCAN, with Bader's analysis of the density", "program": "our DFT code", "known_error": "In our tests on over 100 crystals, our DFT code's and VASP's mean charges of an element differed by 0.01 e in the median, and by about 0.3 e at most, in perchlorates, where our DFT code's match a calculation with all the electrons."}, "notes": ["Sites are numbered by element in the order of the structure's list, and are given only where an element's atoms differ by 0.05 e or more.", "A Bader charge is not an oxidation state: in a salt it's usually smaller, and in an alloy it also counts how the atoms share the space.", "Our own script averages the atoms' charges, and gives any maximum of the density on a bond between two like atoms of a non-metal or metalloid to those atoms.", "Electrons between the atoms, as in an electride, count as an atom's unless the density has a maximum there.", "The values leave out spin–orbit coupling."], "values": {"mean_charges_e": {"Rh": -0.69, "Ir": -0.93, "In": 0.74}, "charges_of_unlike_sites_e": {"In1": 0.69, "In2": 0.8, "In3": 0.69}, "mean_basin_volumes_Å3": {"Rh": 17.9, "Ir": 20.1, "In": 14.6}}, "structure": {"cell": {"a": 3.134, "c": 16.8}, "sites": [["Rh", "2g", 0, 0, 0.2023], ["Rh", "2g", 0, 0, 0.4009], ["Ir", "1a", 0, 0, 0], ["In", "1d", 0.5, 0.5, 0.5], ["In", "2h", 0.5, 0.5, 0.1021], ["In", "2h", 0.5, 0.5, 0.3012]], "relaxed_in": "r²SCAN", "starting_structure": "a calculated one from the Alexandria database"}, "ground_state": {"method": "r²SCAN", "program": "our DFT code", "energy_above_hull_meV_per_atom": 16, "magnetic_order": "none"}, "run_times": {"this_property": ["Our DFT code, r²SCAN single point with Bader charges (10 atoms, 484 k-points): 27 s on 4 vCPUs (AMD EPYC)."]}}